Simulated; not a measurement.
{"formula": "Ti2PdC", "space_group": "Cmcm", "property": "orbital make-up of the electronic states", "method": {"name": "r²SCAN, with Löwdin's projections of the states", "program": "our DFT code", "known_error": "In our tests on 61 crystals, our DFT code and VASP agreed within 0.05 eV on a centre and 1 point on a share nine times in ten, but another choice of orbitals often changes a share by 10 to 60% of itself, and typically moves a centre by 0.1 eV, or by 0.3 for an early metal's d and 0.7 for a metal's p."}, "notes": ["Our DFT code projects the states on free atoms' orbitals, made orthogonal by Löwdin's method, and our own script averages over energy, so counts and shares are approximate.", "A shell's centre is the mean energy of the middle 80% of its filled states, over all its element's atoms, and its marks are the means around their 10% and 90% points. Its count includes its share of the bonds, so a formally empty shell has one too.", "Energies are from the Fermi level, and states are counted down to −12 eV, or −17 for Ti 3d and C 2p. A shell may have gaps between its marks, so its centre is a mean and needn't be a level. Weight in a distant band can pull a mark far out, and the centre too.", "Densities of states are of both spins, and are converged to about 5%, except beside narrow peaks and in dips. Those at the Fermi level are averaged over about 0.1 eV, so beside a steep edge they take in its tail.", "The rest of the states lies in shells that aren't named, such as most elements' outer s, or in no orbital, as between the atoms. Most metals' empty p shells aren't projected on, so their neighbours' counts and shares take in part of that weight."], "values": {"filled_shells": {"Ti 3d": {"electrons_per_atom": 2.8, "centre_eV": -2.42, "lower_mark_eV": -6.2, "upper_mark_eV": -0.2}, "Pd 4d": {"electrons_per_atom": 9.3, "centre_eV": -3.42, "lower_mark_eV": -4.8, "upper_mark_eV": -1.9}, "C 2p": {"electrons_per_atom": 3.4, "centre_eV": -3.5, "lower_mark_eV": -5.2, "upper_mark_eV": -2.1}}, "states_at_the_fermi_level_per_eV_per_atom": 0.71, "mean_states_per_eV_per_atom_in_ranges_from_the_fermi_level": {"−1.5 to 0 eV": 0.51, "−0.3 to 0 eV": 0.76, "0 to 0.3 eV": 0.71, "0 to 1.5 eV": 0.67}, "shares_at_the_fermi_level_percent": {"Ti 3d": 72, "Pd 4d": 9, "C 2p": 3, "the rest": 17}, "states_at_the_fermi_level_per_eV_per_atom_of_its_element": {"Ti 3d": 1.02, "Pd 4d": 0.24, "C 2p": 0.08}}, "structure": {"cell": {"a": 2.967, "b": 16.111, "c": 4.382}, "sites": [["Ti", "4c", 0, 0.105, 0.25], ["Ti", "4c", 0, 0.2876, 0.25], ["Pd", "4c", 0, 0.4524, 0.25], ["C", "4c", 0, 0.697, 0.25]], "relaxed_in": "r²SCAN", "starting_structure": "a calculated one from the Alexandria database"}, "ground_state": {"method": "r²SCAN", "program": "our DFT code", "energy_above_hull_meV_per_atom": 45, "magnetic_order": "none"}, "notes_on_the_results": {"notes": ["Within 1.5 eV of the Fermi level the density of states, per eV and atom and averaged over about 0.1 eV, is highest (0.91) at +1.30 eV. Within 1.5 eV of the Fermi level it is lowest (0.30) at −1.15 eV."]}, "run_times": {"this_property": ["Our DFT code, r²SCAN single point with density of states (8 atoms, 1,152 k-points, 7,260-point k-mesh for the density of states): 19 s on 16 vCPUs (AMD EPYC)."]}}